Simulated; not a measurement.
{"title": "Electromigration barriers: the Ca vacancy on Al2Ca(111)", "crystal": {"formula": "Al2Ca", "structure": "C15", "space group": "Fd-3m (227)", "r²SCAN conventional cell's edges in Å, and its angles": [7.983, 7.983, 7.983, 90.0, 90.0, 90.0]}, "face": "A bare cut whose top atoms have shifted to the lowest form that was found within its own cell, 0.05 J/m² under the relaxed ideal cut in r²SCAN. The learned potentials PET-MAD and PET-OMat proposed such forms, and DFT relaxed their lowest few. Such a form can have a whole layer shifted, or two atoms exchanged. There was no search for a wider reconstruction or for segregation. It has Ca outermost. The face was chosen before that search, among relaxed ideal cuts. Of this plane's 4 cuts this was the lowest in r²SCAN, at the exact composition. Those cuts are all between whole layers. A face with only part of its top layer wasn't among them, and can be lower.", "method": "Plane-wave PAW DFT, in a periodic slab of 60 atoms, 10.4 Å thick, with its lowest layers held, about 15 Å of vacuum and a dipole correction, at the perfect crystal's lattice at 0 K, with no spin–orbit coupling or zero-point energy. The learned potential PET-MAD proposed the starting structures, and gives none of the values. Structures and vibrations are r²SCAN's, without spin, with 0.25 eV of Gaussian smearing and k-points about 0.19 Å⁻¹ apart. Energies are single points on an interpolated mesh that is twice as fine, extrapolated from 0.15 eV of smearing to none, each with a search for lower electronic and magnetic states at 0.32 Å⁻¹. PBEsol and RPBE take those structures, scaled to their own volumes of the crystal. The smooth cutoff's middle is 360 eV in r²SCAN and 360 eV in the others.", "lab_check": "This method missed its lab check. The main method differed from 11 measured barriers of a metal's own adatom, on faces of Al, Cu, Ir, Rh and W, by 22% on average (9 too high), and gave no value for 1 more. Our limit for passing is 20%. Vacancies, formation energies and compounds' faces are unchecked.", "our_tests": "In r²SCAN, on pure metals, larger slabs moved 47 defects' easiest barriers on average by 5% of their mean size (0.29 eV at most, and 8 by over 10%), their formation energies by 10% (0.22 eV, and 22), and 39 activation energies by 4% (0.28 eV, and 7). Denser k-points moved barriers and activation energies by under 1% on average, and δD's prefactor by up to twofold. Compounds' faces weren't tested so. A search can miss a lower form or route. ", "about": "As this defect travels it carries 1 Ca atom the other way. A migration barrier is the highest saddle of the lowest route found on which the defect advances without end, over the lowest form that has the same atoms, which needn't lie on that route. How much it carries depends on its number too, so the activation energy adds its formation energy, with atoms taken from or given to the bulk. That is an effective energy at 300 °C, with the chemical potentials that the bulk's single defects set at the exact composition. δD is its number per area in equilibrium, with its vibrations' entropy, times its diffusion coefficient and an atom's volume, on a terrace with no steps or thermal expansion. Neither δD nor the activation energy is given where it forms for under 0.15 eV in this slab, since a face with so cheap a defect wouldn't stay in this form. Rates are from classical harmonic transition-state theory, with the forms in equilibrium with each other, and are poor for barriers under about 0.15 eV. All methods use r²SCAN's vibrations of all the free atoms, in which any mode under 0.8 THz counts as that, but for a saddle's unstable one. Diffusion is that of a walk on the listed hops. A hop with no prefactor of its own takes that of r²SCAN's limiting one, and a form with no vibrations of its own takes the entropy of r²SCAN's lowest. The walk's count of parallel paths can be threefold off. The temperatures stand for a working chip, an accelerated test and the hottest step in making its wiring, at zero pressure. The current's force isn't calculated here. Lengths are in Å, volumes in Å³, charges in e and moments in μB. Bader charges are rough, and are left out where the program found their basins unstable.", "search": {"about": "The potential tried hops of near atoms of either element into an empty site, and of two in a chain where one alone fell back. The defect had to stay within about 5 Å across, with at most three further misplaced atoms or empty sites, and no deeper than 1.6 Å. That width left out its displaced neighbours. A second search, from another seed, went on from the first. It sought no saddle over 7 eV. r²SCAN screened the likely hops by single points, and refined the lowest routes by climbing-image elastic bands.", "on the potential": {"forms": 5, "elastic bands": 7}, "in r²SCAN": {"single points": 4, "relaxations": 2, "elastic bands": 1}}, "effective formation energy of its lowest form, eV": {"r²SCAN": 0.02, "RPBE": 0.05}, "supercell": [[5.6448, -9.7771, 0.0], [5.6448, 9.7771, 0.0], [0.0, 0.0, 25.0]], "top layers of the clean face, in r²SCAN": {"Al": {"mean Bader charge": -1.44}, "Ca": {"mean Bader charge": 1.24}}, "forms, with energies over each method's lowest": [{"form": 1, "energy, eV": {"r²SCAN": 0.0, "PBEsol": 0.0, "RPBE": 0.0}, "in r²SCAN": {"parts": [{"part": "Ca vacancy", "site's depth under the top": 0.0, "neighbours": {"Ca": "3 at 3.29", "Al": "3 at 3.34, 3 at 3.43"}, "neighbours in the perfect cell": {"Al": "6 at 3.32", "Ca": "3 at 3.50"}, "neighbours' mean Bader charges": {"Ca": 1.29, "Al": -0.88}}], "structure": {"elements, in order": "Al16Ca8Al20Ca15", "positions": [[5.6448, 3.259, 7.0761], [1.4112, 2.4443, 9.3806], [2.8224, 0.0, 9.3806], [4.2336, 2.4443, 9.3806], [2.8224, -1.6295, 7.0761], [4.2336, 7.3328, 9.3806], [5.6448, 4.8885, 9.3806], [1.4112, -2.4443, 9.3806], [8.4672, -1.6295, 7.0761], [4.2336, -2.4443, 9.3806], [5.6448, -4.8885, 9.3806], [7.056, -2.4443, 9.3806], [5.6448, -6.518, 7.0761], [7.056, 2.4443, 9.3806], [8.4672, 0.0, 9.3806], [4.2336, -7.3328, 9.3806], [2.8224, 1.6295, 6.5], [0.0, 0.0, 7.6522], [5.6448, 6.518, 6.5], [2.8224, 4.8885, 7.6522], [5.6448, -3.259, 6.5], [2.8224, -4.8885, 7.6522], [8.4672, 1.6295, 6.5], [5.6448, 0.0, 7.6522], [2.8223, 1.6322, 11.7253], [4.2769, 0.8068, 13.9666], [2.8225, 3.2835, 13.9812], [1.368, 0.8068, 13.9667], [8.4669, 1.6291, 16.2506], [5.6423, 6.5168, 11.7253], [7.0845, 5.669, 13.9667], [5.6296, 8.189, 13.9667], [4.2123, 5.6909, 13.9809], [5.57, -3.2157, 16.1346], [5.6474, -3.2604, 11.7252], [7.0774, -4.0858, 13.981], [5.6602, -1.5883, 13.9666], [4.2053, -4.1079, 13.9667], [5.7204, 6.5614, 16.1346], [8.4671, 1.6296, 11.7613], [9.8986, 0.8031, 14.0201], [8.467, 3.2822, 14.0199], [7.0357, 0.8032, 14.0203], [2.8224, 1.5424, 16.1348], [-0.0046, 0.0028, 11.091], [5.6443, 3.2592, 12.2594], [5.483, 3.3522, 15.741], [2.8224, 4.8886, 11.0871], [2.8224, -1.6299, 12.2077], [2.8226, -1.6301, 15.557], [0.0084, -0.0045, 16.8418], [2.8223, -4.894, 11.0909], [8.4673, -1.6296, 12.2596], [8.4673, -1.8156, 15.7411], [5.6359, -0.0051, 16.8419], [5.6494, 0.0028, 11.0911], [5.6451, -6.5178, 12.2595], [5.8066, -6.4249, 15.7401], [2.8229, -4.8799, 16.8416]]}}}, {"form": 2, "energy, eV": {"r²SCAN": 0.37, "PBEsol": 0.41, "RPBE": 0.34}, "in r²SCAN": {"parts": [{"part": "Ca vacancy", "site's depth under the top": 1.3}]}}], "hops, with energies likewise": [{"hop": 1, "from form": 2, "to form": 1, "moves": ["Ca goes 2.87 Å, from Ca's site to Ca's site"], "saddle, eV": {"r²SCAN": 0.5, "PBEsol": 0.52, "RPBE": 0.44}, "r²SCAN Vineyard prefactor from form 1, THz": 3.7}], "directions": {"in any direction": {"the hops in one period of r²SCAN's route, each in some orientation and sense": [1, 1], "limiting hop": {"r²SCAN": 1, "PBEsol": 1, "RPBE": 1}, "migration barrier, eV": {"r²SCAN": 0.5, "PBEsol": 0.52, "RPBE": 0.44, "spread": "0.08 eV, or 17% of their mean size"}, "activation energy, with its formation, eV": {"PBEsol": 0.81}, "rates": {"r²SCAN unstable mode, i THz": 1.7, "r²SCAN Vineyard prefactor from form 1, in the fixed cell, THz": 3.7, "log10 of the passages over one such saddle each way, per second, over the number of defects in the lowest form": {"100 °C": {"r²SCAN": 5.8, "PBEsol": 5.5, "RPBE": 6.7, "spread": 1.2}, "300 °C": {"r²SCAN": 8.2, "PBEsol": 8.0, "RPBE": 8.7, "spread": 0.7}, "400 °C": {"r²SCAN": 8.8, "PBEsol": 8.7, "RPBE": 9.3, "spread": 0.6}}}, "log10 of the defect's own diffusion coefficient at 300 °C, in cm²/s": {"r²SCAN": -6.6, "PBEsol": -6.8, "RPBE": -6.1}, "log10 of δD, in cm³/s": {"100 °C": {"PBEsol": -21.9, "spread": 0.0}, "300 °C": {"PBEsol": -18.2, "spread": 0.0}, "400 °C": {"PBEsol": -17.1, "spread": 0.0}}, "limiting saddle, in r²SCAN": {"moving atoms": [{"element": "Ca", "neighbours": {"Al": "2 at 3.03, 2 at 3.11"}, "Bader charge": 1.27}], "structure": {"elements, in order": "Al16Ca8Al20Ca15", "positions": [[5.6448, 3.259, 7.0761], [1.4112, 2.4443, 9.3806], [2.8224, 0.0, 9.3806], [4.2336, 2.4443, 9.3806], [2.8224, -1.6295, 7.0761], [4.2336, 7.3328, 9.3806], [5.6448, 4.8885, 9.3806], [1.4112, -2.4443, 9.3806], [8.4672, -1.6295, 7.0761], [4.2336, -2.4443, 9.3806], [5.6448, -4.8885, 9.3806], [7.056, -2.4443, 9.3806], [5.6448, -6.518, 7.0761], [7.056, 2.4443, 9.3806], [8.4672, 0.0, 9.3806], [4.2336, -7.3328, 9.3806], [2.8224, 1.6295, 6.5], [0.0, 0.0, 7.6522], [5.6448, 6.518, 6.5], [2.8224, 4.8885, 7.6522], [5.6448, -3.259, 6.5], [2.8224, -4.8885, 7.6522], [8.4672, 1.6295, 6.5], [5.6448, 0.0, 7.6522], [2.8319, 1.6377, 11.7233], [4.2629, 0.8036, 13.9581], [2.7904, 3.2787, 13.9467], [1.3595, 0.7917, 13.9231], [8.5314, 1.5925, 16.1661], [5.6425, 6.5057, 11.7233], [7.0804, 5.6835, 13.9581], [5.639, 8.204, 13.9231], [4.2006, 5.7212, 13.9467], [5.574, -3.2181, 16.1747], [5.6402, -3.2564, 11.7198], [7.0869, -4.0916, 14.0209], [5.6561, -1.5901, 13.9873], [4.2052, -4.1033, 13.9873], [5.7218, 6.6651, 16.1151], [8.4594, 1.634, 11.7411], [9.9136, 0.7945, 13.9638], [8.4973, 3.2755, 13.9773], [7.0568, 0.7805, 13.9773], [2.7336, 1.4894, 16.1151], [-0.0031, 0.0018, 11.0692], [5.6418, 3.2608, 12.3979], [4.1502, 4.1219, 16.6174], [2.8251, 4.887, 11.0812], [2.8255, -1.6313, 12.2084], [2.8507, -1.6458, 15.5927], [-0.0089, 0.0051, 16.8318], [2.8129, -4.8978, 11.0973], [8.462, -1.6383, 12.2359], [8.4442, -1.756, 15.7133], [5.6471, 0.2598, 16.7668], [5.648, 0.0129, 11.0973], [5.6498, -6.5091, 12.2359], [5.7429, -6.4348, 15.7133], [2.5985, -5.0205, 16.7668]]}}}}, "for reference, copper's vacancy on (111), calculated alike": {"migration barrier, eV": {"r²SCAN": 0.74, "PBEsol": 0.75, "RPBE": 0.63}, "activation energy, with its formation, eV": {"r²SCAN": 1.61, "PBEsol": 1.68, "RPBE": 1.35}}, "doubts": ["Some of these results are doubtful; see the notes after them."], "notes_on_the_results": {"doubts": ["In r²SCAN the Ca vacancy on (111) forms for under 0.15 eV, so in equilibrium this face wouldn't stay in this form."]}, "run_times": ["r²SCAN relaxation of the crystal, and its stresses in each functional, in the DFT code (6 atoms): 47 s on 16 vCPUs (AMD EPYC).", "r²SCAN relaxation of the clean face in the DFT code (15 atoms): 14 s on 16 vCPUs (AMD EPYC).", "r²SCAN relaxation, 3 runs (59 to 60 atoms): 7 to 9 s each on one H100.", "r²SCAN single point, with a search for lower electronic states, in the DFT code, 4 runs (59 to 60 atoms): 13 to 18 s each on one H100.", "PBEsol single point, with a search for lower electronic states, in the DFT code, 4 runs (59 to 60 atoms): 11 to 17 s each on one H100.", "RPBE single point, with a search for lower electronic states, in the DFT code, 4 runs (59 to 60 atoms): 12 to 21 s each on one H100.", "r²SCAN vibrations in the DFT code, 2 runs (59 to 60 atoms): 27 to 44 s each on one H100.", "search for forms and paths on a learned potential, 2 runs (59 atoms): 78 to 127 s each on 16 vCPUs (AMD EPYC, Intel Xeon).", "r²SCAN single points on proposed structures in the DFT code (59 atoms): 125 s on 16 vCPUs (Intel Xeon).", "r²SCAN climbing-image elastic band in the DFT code (59 atoms): 29 s on one H100.", "r²SCAN vibrations, for some of the atoms, in the DFT code, 2 runs (59 atoms): 54 to 68 s each on one H100."]}